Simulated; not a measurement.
{"formula": "BaNiUS3", "space_group": "Cmcm", "property": "effective masses", "method": {"name": "r²SCAN without spin–orbit coupling or phonons, as the bare bands' conductivity masses, averaged over each edge's carriers at 300 K", "program": "The DFT code and BoltzTraP2 26.3.1", "known_error": "We have no test on magnets or on f bands, whose masses depend strongly on the functional."}, "notes": ["A carrier's mass is the harmonic mean over directions.", "The distance to the next band is the least at one k-point, among the states within 0.1 eV of the edge.", "A density-of-states mass is that of one band with both spins which would hold as many carriers.", "The moments are held in their order, which a real crystal may have lost at 300 K. Another order, even of nearly the same energy, can halve or double a heavy mass.", "In reality an actinide's 5f bands are much changed by spin–orbit coupling and by correlation, which are left out, so the figures for any edge that is made of them are only a rough guide.", "Coordinates of k are in the reciprocal axes of the conventional cell.", "The remaining notes are on the crystal's structure and ground state.", "A partly filled 5f shell has several states in r²SCAN, and a calculation can end in one that is up to 0.1 eV per atom above the lowest, with another gap and another ranking of the magnetic orders.", "The ground state's moments on uranium are the spins alone, without the orbital moments that spin–orbit coupling brings. The real moments on uranium, and their order, may be quite different, or they may vanish.", "r²SCAN puts the filled 5f levels of uranium too high and the empty ones too low, so the real gap may be much wider than r²SCAN's.", "The ground state's two gaps alone don't show whether spin–orbit coupling has inverted the bands.", "r²SCAN can choose the wrong magnetic order, or give one to a crystal that really has none."], "caution": "Some of these results are doubtful; see the notes after them.", "values": {"electron_mass_mₑ": 2.5, "electron_masses_by_direction_mₑ": {"along a": 1.6, "along c": 2.9, "along b": 4.5}, "electron_density_of_states_mass_mₑ": 3.3, "effective_density_of_conduction_states_at_300_K_per_cm3": 1.5e+20, "conduction_bottom_at": "near k = (0, 1, 0.4)", "distance_to_the_next_conduction_band_of_its_spin_eV": 0.0, "distance_to_the_conduction_bottom_of_the_other_spin_eV": 0.23, "hole_mass_mₑ": 1.8, "hole_masses_by_direction_mₑ": {"along a": 1.2, "along b": 2.0, "along c": 2.6}, "hole_density_of_states_mass_mₑ": 1.6, "effective_density_of_valence_states_at_300_K_per_cm3": 5e+19, "valence_top_at": "zone-boundary point k = (0, 1, 0)", "distance_to_the_next_valence_band_of_its_spin_eV": 0.12, "distance_to_the_valence_top_of_the_other_spin_eV": 0.46}, "structure": {"cell": {"a": 3.964, "b": 13.505, "c": 10.217}, "sites": [["Ba", "4c", 0, 0.2599, 0.25], ["Ni", "4c", 0, 0.53, 0.25], ["U", "4a", 0, 0, 0], ["S", "4c", 0, 0.9391, 0.25], ["S", "8f", 0, 0.3684, 0.571]], "relaxed_in": "r²SCAN", "starting_structure": "a calculated one from the Alexandria database"}, "ground_state": {"method": "r²SCAN", "program": "dft", "energy_above_hull_meV_per_atom": 0, "magnetic_order": "ferrimagnetic", "kind_of_order_is_decided_in_this_method": false}, "notes_on_the_results": {"notes": ["HSE06 puts the conduction bottom at zone-boundary point k = (0, 1, 0), so the electrons' masses may differ from these.", "The gap of these bands, 0.27 eV, is well under HSE06's, 1.04, so their edges may be other states than the real ones, or have other shapes.", "The real crystal may be a metal, without these band edges.", "The remaining notes are on the crystal's structure and ground state.", "The magnetic order is undecided, since the lowest states are too close to rank with confidence.", "The gap depends on the order: in r²SCAN and on the same k-points, another state, with opposed spins and no net moment, has a gap that is 0.19 eV wider."]}, "run_times": {"this_property": ["r²SCAN single point with band energies, 7 runs (12 atoms, 180 k-points, spin-polarised): from 18 s (bands at 48 k-points) to 59 s (bands at 320 k-points) on 16 vCPUs, summing to 4.1 min.", "BoltzTraP2, band interpolation and Boltzmann transport (12 atoms, 15 bands, 737 irreducible k-points): 30 s on 4 vCPUs (AMD EPYC).", "Together these used 68 vCPU-minutes."]}}